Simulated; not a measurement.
{"formula": "BaSi4O9", "space_group": "P321", "property": "surface energy and band edges", "of": {"face": "(1 1 -2 1)", "terminations": ["O (out of SiO2), with O (out of SiO) at 0.28 Å, 2 O at 0.65 Å, 2 O (out of 3 O) at 1.05 Å, 2 O (out of 3 O) at 1.42 Å, 2 Si at 1.57 Å and Ba3Si2O at 1.84 Å beneath it as cut", "O, with O (out of 3 O) at 0.33 Å, O (out of 3 O) at 0.66 Å, Si (out of SiO) at 1.48 Å, SiO (out of SiO2) at 1.77 Å and SiO3 at 1.91 Å beneath it as cut"]}, "method": {"name": "r²SCAN on a slab", "program": "dft"}, "notes": ["The cut isn't flat, but goes round some atoms.", "The cut breaks 10.7 Ba–O (2.74 to 3.14 Å) and 6.4 Si–O (1.77 to 1.80 Å) bonds per nm², for the two new faces together.", "The slab's two sides differ, so its energy and stress are their means, and any pair of numbers is in the order of the terminations.", "The slab is bare and stoichiometric. A learned potential (PET-OMat) chose its cut.", "The remaining notes are on the crystal's structure and ground state.", "The measured crystal that matches it was made under high pressure, and may be only metastable at normal pressure.", "A real form can lie above another if it is made at high pressure or temperature. DFT can also misrank two forms, as r²SCAN puts rutile above anatase, and hcp Co above bcc.", "The gap in r²SCAN is typically 20 to 30% too narrow, by our tests."], "caution": "Some of these results are doubtful; see the notes after them.", "values": {"mean_surface_energy_J_per_m2": null, "ionisation_energy_eV": null, "electron_affinity_eV": null}, "structure": {"cell": {"a": 11.266, "c": 4.487}, "sites": [["Ba", "3e", 0.3343, 0, 0], ["Si", "1a", 0, 0, 0], ["Si", "2d", "1/3", "2/3", 0.9032], ["Si", "3f", 0.8188, 0, 0.5], ["Si", "6g", 0.1477, 0.6649, 0.4125], ["O", "3f", 0.5289, 0, 0.5], ["O", "6g", 0.0713, 0.1491, 0.7657], ["O", "6g", 0.1114, 0.7863, 0.33], ["O", "6g", 0.186, 0.6018, 0.1308], ["O", "6g", 0.2586, 0.7406, 0.6759]], "relaxed_in": "r²SCAN", "starting_structure": "a measured one from the Crystallography Open Database", "slab": {"atoms": 210, "thickness_A": 17.5, "surface_cell": {"a": 12.13, "b": 12.13, "gamma": 107.1}}}, "ground_state": {"method": "r²SCAN", "program": "dft", "energy_above_hull_meV_per_atom": 30, "magnetic_order": "none"}, "notes_on_the_results": {"notes": ["As cut, the slab has an electric field inside, from a polar cut or from charge that passes between its sides, and it wasn't relaxed. Another termination of this face needn't have one. Such a field tilts a slab's levels, and makes its energy depend on its thickness. So its figures are unreliable, and none is given as a value.", "The remaining notes are on the crystal's structure and ground state.", "The crystal's relaxation began in space group P3 with 42 atoms in the primitive cell, and ended within 0.03 Å of the higher symmetry of space group P321.", "Another structure of this formula, one from the Materials Project in space group P-6c2, lies 21 meV per atom below the crystal."], "on_the_method": {"known_error": "None applies, since it gives no value."}}, "run_times": {"this_property": ["The learned potential PET-OMat, first guess at the structure, which DFT may not use (42 atoms): 13 s on 4 vCPUs (Intel Xeon).", "The learned potential PET-OMat, screening and relaxations of candidate slabs, 7 runs: from 9 s (at most 128 atoms) to 9.7 min (at most 200 atoms, 5 faces) on 16 vCPUs, summing to 37 min.", "r²SCAN single point, 24 runs: from 23 s (84 atoms, 6 k-points, cell with vacuum) to 19 min (252 atoms, 20 k-points, cell with vacuum) on 16 vCPUs (AMD EPYC), summing to 2.1 h.", "r²SCAN single point, 5 runs (42 atoms): from 30 s (24 k-points) to 52 s (50 k-points) on 4 vCPUs (AMD EPYC), summing to 3.1 min.", "r²SCAN relaxation in a fixed cell, 5 runs (cell with vacuum): from 46 s (84 atoms, 8 k-points, 7 steps) to 14 min (210 atoms, 12 k-points, 11 steps) on 16 vCPUs (AMD EPYC), summing to 24 min.", "r²SCAN single point with band energies, 2 runs (cell with vacuum): 3.4 min (126 atoms, 10 k-points, bands at 26 k-points) and 17 min (210 atoms, 25 k-points, bands at 14 k-points) on 16 vCPUs (AMD EPYC).", "r²SCAN single point with band energies (42 atoms, 20 k-points, bands at 1 k-point): 20 s on 4 vCPUs (AMD EPYC).", "HSE06 single point with band energies (42 atoms, 20 k-points, bands at 1 k-point): 47 s on 16 vCPUs (AMD EPYC).", "HSE06 single point (84 atoms, 6 k-points, cell with vacuum): 22 min on 16 vCPUs (AMD EPYC).", "HSE06 single point (126 atoms, 4 k-points, cell with vacuum): 97 min on 32 vCPUs (AMD EPYC).", "Together these used 113 vCPU-hours.", "These runs were for 8 cuts of its faces together."]}}